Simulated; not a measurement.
{"formula": "LaPt3B", "space_group": "Imma", "property": "electric field gradients and quadrupole couplings", "method": {"name": "r²SCAN", "program": "dft", "known_error": "These runs use's own PAW data, which differ from the ground state's."}, "notes": ["The gradients are for atoms at rest. Vzz is the tensor's principal value of largest size. A coupling is the size of eQVzz/h, for the isotope's tabulated quadrupole moment Q (Stone, IAEA, INDC(NDS)-0833, 2021). A site's number counts its element's sites in the structure's order.", "Spin–orbit coupling is left out, which can move the gradients at and beside Pt. In our tests it moved some heavy elements' by next to nothing, and Bi's in Bi₂Se₃ by over half."], "caution": "Some of these results are doubtful; see the notes after them.", "values": {"sites": {"La": {"Vzz_1e21_V_per_m2": -4.31, "asymmetry": 0.91, "isotope": "139La", "quadrupole_coupling_size_MHz": 21.5, "highest_NQR_line_MHz": 4.19}, "Pt1": {"Vzz_1e21_V_per_m2": -32.8, "asymmetry": 0.12, "Vzz_axis": "at 35° to its shortest bond (to B)"}, "Pt2": {"Vzz_1e21_V_per_m2": -28.9, "asymmetry": 0.01, "Vzz_axis": "at 40° to its shortest bond (to B)"}, "B": {"Vzz_1e21_V_per_m2": -0.49, "asymmetry": 0.04, "isotope": "11B", "quadrupole_coupling_size_MHz": 0.476, "highest_NQR_line_MHz": 0.238}}}, "structure": {"cell": {"a": 5.384, "b": 7.273, "c": 9.201}, "sites": [["La", "4e", 0, 0.25, 0.4336], ["Pt", "4a", 0, 0, 0], ["Pt", "8g", 0.25, 0.5552, 0.25], ["B", "4e", 0, 0.25, 0.8603]], "relaxed_in": "r²SCAN", "starting_structure": "a guess, made by putting other elements into another crystal's structure, and relaxing or resizing it with learned potentials"}, "ground_state": {"method": "r²SCAN", "program": "dft", "energy_above_hull_meV_per_atom": 62, "magnetic_order": "none"}, "notes_on_the_results": {"notes": ["By Löwdin's projections in the DFT code, Pt1's d orbitals hold 8.90 electrons, and dxy + dx²−y² − (dxz + dyz)/2 − dz² is +0.20, with z along the axis of Vzz; Pt2's d orbitals hold 8.88 electrons, and dxy + dx²−y² − (dxz + dyz)/2 − dz² is +0.18, with z along the axis of Vzz. These counts move charge from anions to cations, so they compare only between sites with like neighbours, and to about 0.03 electron. A positive imbalance makes Vzz more positive, but uneven p orbitals, which aren't counted, often outweigh it.", "The gradient at Pt1 and Pt2 is what is left of large parts that cancel.", "At La and B, a coarser mesh of k-points may change the gradient by up to a quarter, or by 0.04 × 10²¹ V/m² where it is small.", "We haven't compared a gradient at Pt1 and Pt2 with measurement, so the known error doesn't cover it.", "Where the asymmetry is near 1, Vzz's sign and axis say little.", "The remaining notes are on the crystal's structure and ground state.", "The crystal lies 62 meV per atom above another structure of this formula, one built by analogy with a form of PrPt₃B, in space group P4mm."]}, "run_times": {"this_property": ["r²SCAN single point with electric field gradients (10 atoms, 2,304 k-points): 5.0 min on 4 vCPUs (Intel Xeon).", "r²SCAN single point with electric field gradients on a coarser k-mesh as a check (10 atoms, 1,152 k-points): 2.0 min on 4 vCPUs (Intel Xeon).", "r²SCAN single point (10 atoms, 576 k-points): 78 s on 4 vCPUs (Intel Xeon).", "Together these used 33 vCPU-minutes."]}}